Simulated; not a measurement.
{"material": "Aea2 Si₂CN₄(100) on Fm-3m Ni(110)", "what": "A dielectric film's permittivity, and the inverse capacitance of its ideal interface, calculated in r²SCAN+rVV10", "check_against_measurements": "The interface capacitance from this method failed its check against measurements, so it is only an ideal, abrupt interface's and shouldn't be taken for a real device's. On six measured capacitors it did worse than guessing, being about 60 m²/F too low for two of amorphous Al₂O₃, for which sapphire stood in, and from 7 too low to 9 too high for the others. The permittivities were far better than guessing, but also missed the bars that were set beforehand: the static one through a few crystals with soft modes, and the electronic one narrowly.", "cell": {"method": "Both lattices are from r²SCAN+rVV10 in VASP, and the electrode is strained to fit the film. This is the pair's smallest fit, whose faces needn't be those that would grow. The learned potential PET-MAD, with D3's dispersion, relaxed 32 placings and chose the endings and how the two lie. The potential has no spin, so it held the electrode rigid, with stand-ins for any Fe or Co. r²SCAN+rVV10 in our DFT code then relaxed the stack to 0.01 eV/Å, within any symmetry that it nearly had, and with the electrode's last 3 Å held where that potential left it. In DFT the electrode started as a ferromagnet. It wasn't searched for unstable modes, and nothing tests whether the two would react.", "film": {"bulk_lattice_lengths_A": [5.447, 13.937, 4.835], "atoms": 63, "thickness_between_outer_atoms_A": 22.6, "plane_at_the_interface_before_relaxing": "1 Si and 1 N"}, "electrode": {"bulk_lattice_lengths_A": [3.469, 3.469, 3.469], "atoms": 32, "thickness_between_outer_atoms_A": 8.6, "plane_at_the_interface_before_relaxing": "4 Ni", "strain_in_the_plane": "+0.4% and −1.4%"}, "shortest_distance_across": "1.87 Å, from the electrode's Ni to the film's N"}, "definitions": "The permittivity is along the film's normal. For a film of thickness t, 1/C per area is t/(ε ε₀) plus this one interface's inverse capacitance, and a capacitor's other interface adds its own. t counts from where the film would begin if all its atoms had the density of its middle, and each Å by which that plane is moved into the film adds 11.29/ε m²/F. A negative value only means that the film acts thinner than t. The added oxide thickness is the same quantity in Å of SiO₂. The electrode's imperfect screening is included. A small part of that, the Fermi level's rise within its bands, was worked out from its levels outside the program. Here t counts from 0.86 Å above the electrode's highest atom. Our DFT code's own output counts t from the input's dielectric_boundary, midway between the two sides, and lacks that small part, so it prints another value.", "with_relaxed_ions": {"method": "r²SCAN+rVV10, on 6×4 k-points with 0.15 eV of Gaussian smearing. A charged sheet over the film draws in 3×10¹² electrons per cm², and the values come from a straight line through the potential's change in the film. The ions relax in its field, at 0 K, with the film free along its normal and in shear but clamped in its plane. Constant forces cancel those that the first relaxation left.", "program": "Our DFT code (PAW, 500 eV)", "known_error": "The permittivity was a median of 4% from measurements at room temperature, on 39 crystals, but four of the five measured above 30 came out 18 to 110% too high. The inverse capacitance failed its check, and in trials on about 40 stacks a thicker film, a tighter relaxation or an electrode's finer k-mesh moved it by up to 0.8 m²/F, but for one that then fell into another structure.", "moment_of_the_cell_bohr_magnetons": 23.7, "errors_from_the_lines_bend_and_any_leak_alone": {"permittivity": 0.01, "inverse_capacitance_m2_per_F": 0.06}, "static_permittivity": 5.12, "inverse_interface_capacitance_m2_per_F": -1.3, "added_oxide_thickness_A": -0.5}, "with_frozen_ions": {"method": "r²SCAN+rVV10, on 6×4 k-points with 0.15 eV of Gaussian smearing. A charged sheet over the film draws in 3×10¹² electrons per cm², and the values come from a straight line through the potential's change in the film. The ions are frozen.", "program": "Our DFT code (PAW, 500 eV)", "known_error": "The permittivity was 5% too high on average, against 36 measured crystals. This inverse capacitance wasn't compared with measurements. A k-mesh twice as fine moved it by up to 0.3 m²/F on ten electrodes. VASP repeated it within 0.5 on five of the six stacks that had a value in both codes.", "moment_of_the_cell_bohr_magnetons": 23.7, "errors_from_the_lines_bend_and_any_leak_alone": {"permittivity": 0.004, "inverse_capacitance_m2_per_F": 0.06}, "electronic_permittivity": 2.89, "inverse_interface_capacitance_m2_per_F": -3.0, "added_oxide_thickness_A": -1.0}, "bulk_crystal": {"method": "The dielectric response of the film's bulk crystal in r²SCAN+rVV10, along the film's normal, at 0 K and in a fixed cell", "program": "our DFT code", "known_error": "Against measurements, the electronic value was 5% too high on average (41 crystals). The static one was a median of 5% off (43), but up to 60% too high where a mode is soft, and over three times too high in rutile.", "pressure_at_this_lattice_GPa": -0.2, "static_permittivity": 5.17, "electronic_permittivity": 2.85}, "structure": {"about": "As relaxed above. The first 63 atoms are the film's.", "cell_in_the_plane_A": [[4.835, 0.0], [2.418, 6.968]], "symbols": "N Si N C N Si N N Si N C N Si N N Si N C N Si N N Si N C N Si N N Si N C N Si N N Si N C N Si N N Si N C N Si N N Si N C N Si N N Si N C N Si N Ni Ni Ni Ni Ni Ni Ni Ni Ni Ni Ni Ni Ni Ni Ni Ni Ni Ni Ni Ni Ni Ni Ni Ni Ni Ni Ni Ni Ni Ni Ni Ni", "positions_A": "3.98 1.48 39.07; 2.48 1.12 38.61; 1.79 -0.38 38.72; 4.41 5.39 38.65; 4.54 4.20 38.60; 4.69 2.58 38.05; 1.54 2.28 37.78; 3.97 2.53 36.44; 2.30 2.91 36.33; 2.03 4.58 36.18; 6.91 5.74 35.82; 4.48 -0.07 35.48; 4.71 1.60 35.20; 1.55 2.01 35.05; 3.98 2.04 33.70; 2.29 1.74 33.51; 1.98 0.16 32.99; 2.02 -1.04 33.07; 4.41 4.72 33.15; 4.71 3.14 32.59; 1.56 2.84 32.40; 3.97 2.91 31.05; 2.30 3.31 30.91; 2.06 4.98 30.68; 4.50 -0.83 30.35; 4.47 0.33 30.01; 4.72 2.00 29.79; 1.55 2.40 29.65; 3.98 2.48 28.30; 2.30 2.18 28.11; 1.99 0.60 27.54; 2.03 -0.60 27.65; 4.41 5.17 27.76; 4.71 3.59 27.20; 1.56 3.29 27.01; 3.97 3.37 25.66; 2.30 3.77 25.53; 2.05 5.43 25.30; 4.50 -0.38 24.96; 4.47 0.78 24.62; 4.72 2.45 24.40; 1.55 2.85 24.26; 3.98 2.94 22.91; 2.30 2.63 22.72; 1.99 1.06 22.15; 2.02 -0.15 22.24; 4.39 5.62 22.33; 4.71 4.04 21.80; 1.56 3.75 21.63; 3.97 3.78 20.27; 2.30 4.19 20.13; 2.06 5.86 19.86; 4.48 0.05 19.50; 4.43 1.20 19.12; 4.71 2.88 18.98; 1.56 3.24 18.90; 3.97 3.46 17.52; 2.28 3.22 17.32; 1.96 1.63 16.59; 2.00 0.46 17.01; 4.40 6.27 17.32; 4.72 4.71 16.55; 1.56 4.44 16.43; 5.26 3.26 6.00; 1.63 1.52 7.23; 5.26 3.26 8.47; 6.47 5.00 9.70; 5.26 3.25 10.91; 6.47 5.00 12.17; 5.26 3.27 13.39; 6.48 4.96 14.64; 2.84 3.26 6.00; 4.05 1.52 7.23; 2.84 3.26 8.47; 4.05 5.00 9.68; 2.84 3.25 10.91; 4.05 5.00 12.10; 2.84 3.25 13.37; 4.03 4.99 14.48; 5.26 6.74 6.00; 6.47 5.00 7.23; 5.26 6.74 8.47; 4.05 1.51 9.70; 5.26 6.75 10.92; 4.05 1.52 12.17; 5.25 6.73 13.39; 4.05 1.52 14.51; 2.84 6.74 6.00; 4.05 5.00 7.23; 2.84 6.74 8.47; 1.63 1.51 9.70; 2.84 6.75 10.93; 1.63 1.51 12.19; 2.84 6.74 13.40; 1.65 1.52 14.60"}, "run_times": ["structure search with the learned potential PET-MAD and D3 (95 atoms): 224 s on 16 vCPUs (Intel Xeon).", "r²SCAN+rVV10 relaxation of the stack in our DFT code (95 atoms): 2,113 s on 16 vCPUs (AMD EPYC).", "r²SCAN+rVV10 gating of the stack with frozen ions in our DFT code (95 atoms): 1,307 s on 32 vCPUs (AMD EPYC).", "r²SCAN+rVV10 gating of the stack with relaxed ions in our DFT code (95 atoms): 2,842 s on 60 vCPUs (Intel Xeon).", "r²SCAN+rVV10 dielectric response of the bulk crystal in our DFT code (14 atoms): 118 s on 16 vCPUs (AMD EPYC)."]}